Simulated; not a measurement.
{"formula": "ScRh2Ga", "space_group": "Fm-3m", "property": "plasma frequency and Fermi velocity", "method": {"name": "r²SCAN", "program": "The DFT code and BoltzTraP2 26.3.1", "known_error": "In our tests on 28 metals, its plasma frequencies missed the measured ones by 13% in the median and were mostly too high, most of all in the magnets Fe and FeSn, at 1.7 and 2.6 times the measured."}, "notes": ["BoltzTraP2 interpolated the bands from 286 irreducible k-points. The sums over the Fermi surface are at 300 K, without spin–orbit coupling. The plasma frequency is Drude's, unscreened. All electrons are taken to have one mean free path λ, which isn't calculated. Correlations that make electrons heavier are left out."], "values": {"plasma_frequency_eV": 3.02, "rms_fermi_velocity_1e5_m_per_s": 6.53, "resistivity_times_mean_free_path_1e-16_ohm_m2": 36.7}, "structure": {"cell": {"a": 6.184}, "sites": [["Sc", "4a", 0, 0, 0], ["Rh", "8c", 0.25, 0.25, 0.25], ["Ga", "4b", 0.5, 0.5, 0.5]], "relaxed_in": "r²SCAN", "starting_structure": "a calculated one from the Open Quantum Materials Database"}, "ground_state": {"method": "r²SCAN", "program": "dft", "energy_above_hull_meV_per_atom": 0, "magnetic_order": "none"}, "notes_on_the_results": {"notes": ["On their own k-mesh, these sums have 0.12 states per eV and atom at the Fermi level."]}, "run_times": {"this_property": ["r²SCAN single point with band energies, 5 runs (4 atoms, 9×9×9 k-mesh): from 6 s (bands at 56 k-points) to 17 s (bands at 320 k-points) on 4 vCPUs (AMD EPYC), summing to 55 s.", "BoltzTraP2, band interpolation and Boltzmann transport, 3 runs (4 atoms): from 8 s (4 bands, 56 irreducible k-points) to 13 s (5 bands, 286 irreducible k-points) on 4 vCPUs (AMD EPYC), summing to 31 s.", "Together these used 5.7 vCPU-minutes."]}}